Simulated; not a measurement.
{"material": "amorphous Na₂Si₂O₅", "defect": "Ti in place of Si", "method": "These results are calculated by density functional theory, in the hybrid HSE06 unless a key names another functional. The film is modelled by 6 periodic cells, with no surface, which were chosen from 8 for a low energy, a wide gap and few dangling bonds. First the learned potential PET-MAD-S 1.6 quenched them from the melt at about 70 K/ps, with springs to keep hot anions from pairing. r²SCAN then aged each by keeping whichever of over 100 local disturbances lowered it, and r²SCAN+rVV10 relaxed it to zero stress. Plain r²SCAN then relaxed its atoms once more. Each site is a random Si atom of a cell. The film only relaxes about the defect, and isn't melted or annealed with it, so an impurity that was there during growth may be bonded otherwise. Our plane-wave PAW DFT code relaxed each charge at fixed volume and spin, first in r²SCAN (500 eV) from distorted starts and from the neighbouring charges' structures, and then in HSE06 (450 eV) from the best of those, at the k-point (¼, ¼, ¼), with Γ too for the band edges. Spin–orbit coupling and zero-point motion are left out. Charged cells have Kumagai and Oba's correction, and vertical levels that of Gake et al., both in our own code, with the film's dielectric constants from perturbation theory in r²SCAN, at Γ in one to three of its cells.", "known_error": "In our tests, mostly on vacancies, H and main-group guests in oxides and nitrides, a site's thermodynamic level in HSE06 moved by 0.05 eV in VASP at the same structures (root mean square), by 0.2 in a cell four times as large, and by 0.2 with 60% more starts, which moved a mean of six sites by 0.1. Most hardly moved, and a few by 1 eV or more. Those starts moved HSE06's vertical levels by 0.4 eV, and formation energies in both HSE06 and r²SCAN by 0.2, apart from two sites in Si₃N₄. Where we compared them, HSE06's gaps of such cells lay from about 1.5 eV under measured ones (SiO₂ and AlN) to about 1 over (Nb₂O₅), so whether a level near an edge is in a real film's gap isn't settled.", "check_against_measurements": "In HSE06, eleven vertical levels in amorphous oxides were 0.9 eV from measured absorption, photoemission and detrapping energies (root mean square), which misses our bar of 0.6, though an absorption also has the attraction that these leave out. The error in a change was 1.2 eV, against 2.1 for predicting none. HSE06's thermodynamic levels in two silicate glasses failed against redox potentials in melts: under 80% of pairs were in order, and changes were worse than predicting none. A melt compensates each charge and these cells don't, and the errors follow the defect's charge, by about 1 eV for each unit.", "warnings": ["Some of these results are doubtful; see the notes after them."], "definitions": "A level is the Fermi level at which two relaxed charges are equal in energy, whatever barrier lies between them. A vertical level keeps the atoms of its first charge, and has no attraction between electron and hole. Each method's edges are its own highest filled and lowest empty levels of the same cell with nothing added. They can be tail states, and they and the film's own traps can lie on the miscoordinated atoms that a fast quench leaves. U is the level at which a charge gains an electron less that at which it loses one. It is given only at sites where every carrier is on or beside the defect, and the spin on the Ti changes in both steps with no bond between anions made or broken, so its mean needn't be the difference of the mean levels. A carrier counts as spread if under about half of it lies in a sphere of 15 atoms' volume. So small a cell can't hold a shallow, hydrogen-like state. A state with no unpaired electron is spin-restricted. Each method has its own state of each charge, which is the lowest that it found, except that one with a spread carrier has to be 0.7 eV lower to count, and one with a carrier trapped elsewhere 0.5 eV. Charges that weren't tried can be lower, as the film itself can trap further carriers. A bond is any contact within 0.45 Å of the covalent radii's sum that no third atom bridges at over 80°. Formation energies have the Fermi level at the method's own valence edge, and exchange atoms with ω-Ti and Si. They leave out what the glass itself gained, where undoing the defect shows a gain. If the Ti held all the change, its formal valence would be the charge plus 4.", "charges_tried": ["+1", "0", "−1", "−2"], "sites": 6, "levels": [{"charges": "+1/0", "above_valence_edge_in_hse06_ev": {"mean": 0.36, "standard_deviation": 0.23, "sites": 6}, "below_conduction_edge_in_hse06_ev": {"mean": 4.86, "standard_deviation": 0.22, "sites": 6}, "above_valence_edge_by_site_in_hse06_ev": [0.59, 0.25, 0.12, 0.27, 0.21, 0.69], "above_valence_edge_where_all_carriers_are_on_or_beside_the_defect_in_hse06_ev": {"mean": 0.27, "sites": 1}, "above_valence_edge_in_r2scan_ev": {"mean": -0.31, "standard_deviation": 0.17, "sites": 6}, "notes_on_hse06": ["At 5 of the 6 sites a carrier lies mainly on the film's atoms beyond the defect's first neighbours at charge +1, in a trap that the film has anyway or that the defect made.", "At 1 of the 6 sites the spin changes on the atoms beside the Ti, and hardly on the Ti itself."]}, {"charges": "0/−1", "above_valence_edge_in_hse06_ev": {"mean": 4.53, "standard_deviation": 0.1, "sites": 6}, "below_conduction_edge_in_hse06_ev": {"mean": 0.69, "standard_deviation": 0.18, "sites": 6}, "above_valence_edge_by_site_in_hse06_ev": [4.47, 4.54, 4.69, 4.59, 4.39, 4.51], "above_valence_edge_in_r2scan_ev": {"mean": 3.89, "standard_deviation": 0.14, "sites": 6}}, {"charges": "−1/−2", "above_valence_edge_in_hse06_ev": {"mean": 5.59, "standard_deviation": 0.23, "sites": 6}, "below_conduction_edge_in_hse06_ev": {"mean": -0.37, "standard_deviation": 0.12, "sites": 6}, "above_valence_edge_by_site_in_hse06_ev": [5.92, 5.59, 5.42, 5.83, 5.4, 5.38], "above_valence_edge_where_all_carriers_are_on_or_beside_the_defect_in_hse06_ev": {"mean": 5.57, "standard_deviation": 0.25, "sites": 4}, "above_valence_edge_in_r2scan_ev": {"mean": 4.59, "standard_deviation": 0.34, "sites": 6}, "notes_on_hse06": ["At all 6 sites it lies above the conduction edge, so charge −2 is at best metastable.", "At 2 of the 6 sites a carrier lies mainly on the film's atoms beyond the defect's first neighbours at charge −2, in a trap that the film has anyway or that the defect made."]}], "vertical_levels": [{"from_charge": "+1", "to_charge": "0", "above_valence_edge_in_hse06_ev": {"mean": 2.93, "sites": 1}, "below_conduction_edge_in_hse06_ev": {"mean": 2.33, "sites": 1}, "above_valence_edge_by_site_in_hse06_ev": [null, null, null, 2.93, null, null], "notes_on_hse06": ["At 5 of the 6 sites there is no value, as a carrier lay away from the defect, the orbital nearest the gap wasn't the defect's, the changed state wasn't found on it, or a calculation failed. The mean leaves such sites out."]}, {"from_charge": "0", "to_charge": "−1", "above_valence_edge_in_hse06_ev": {"mean": 5.96, "standard_deviation": 0.07, "sites": 6}, "below_conduction_edge_in_hse06_ev": {"mean": -0.74, "standard_deviation": 0.09, "sites": 6}, "above_valence_edge_by_site_in_hse06_ev": [6.04, 5.99, 5.88, 6.01, 5.86, 5.95], "notes_on_hse06": ["At all 6 sites it lies within the conduction band."]}, {"from_charge": "−1", "to_charge": "0", "above_valence_edge_in_hse06_ev": {"mean": 2.94, "standard_deviation": 0.18, "sites": 6}, "below_conduction_edge_in_hse06_ev": {"mean": 2.28, "standard_deviation": 0.25, "sites": 6}, "above_valence_edge_by_site_in_hse06_ev": [2.84, 2.93, 3.24, 2.91, 2.71, 3.01]}, {"from_charge": "−2", "to_charge": "−1", "above_valence_edge_in_hse06_ev": {"mean": 1.74, "standard_deviation": 0.38, "sites": 4}, "below_conduction_edge_in_hse06_ev": {"mean": 3.48, "standard_deviation": 0.33, "sites": 4}, "above_valence_edge_by_site_in_hse06_ev": [1.79, 1.97, null, null, 1.19, 2.01], "notes_on_hse06": ["At 2 of the 6 sites there is no value, as a carrier lay away from the defect, the orbital nearest the gap wasn't the defect's, the changed state wasn't found on it, or a calculation failed. The mean leaves such sites out."]}], "u_by_charge_in_hse06_ev": {"−1": {"mean": 1.1, "standard_deviation": 0.25, "sites": 4}}, "states_in_hse06": [{"charge": "+1", "sites_by_where_its_carriers_lie": {"some trapped elsewhere in the film": 5, "on or beside the defect": 1}, "sites_where_it_is_the_lowest_of_the_charges_tried_somewhere_in_the_gap": 6, "sites_by_unpaired_electrons": {"1": 6}, "sites_by_element_with_most_spin": {"O": 6}, "the_guests_spin_and_bonds_are_of": "the 1 of these sites with no carrier elsewhere", "spin_on_the_added_Ti_where_the_state_has_unpaired_electrons": {"mean": -0.04, "sites": 1}, "bonds_of_the_added_Ti": {"O": {"mean_number": 5.0, "mean_length_angstrom": 1.91}}, "formation_energy_in_r2scan_ev": {"mean": -0.42, "standard_deviation": 0.41, "sites": 6}}, {"charge": "0", "sites_where_it_is_the_lowest_of_the_charges_tried_somewhere_in_the_gap": 6, "sites_by_unpaired_electrons": {"0": 6}, "bonds_of_the_added_Ti": {"O": {"mean_number": 4.5, "mean_length_angstrom": 1.88}}, "formation_energy_in_r2scan_ev": {"mean": -0.73, "standard_deviation": 0.28, "sites": 6}}, {"charge": "−1", "sites_by_where_its_carriers_lie": {"on or beside the defect": 6}, "sites_where_it_is_the_lowest_of_the_charges_tried_somewhere_in_the_gap": 6, "sites_by_unpaired_electrons": {"1": 6}, "sites_by_element_with_most_spin": {"Ti": 6}, "spin_on_the_added_Ti_where_the_state_has_unpaired_electrons": {"mean": 0.9, "standard_deviation": 0.02, "sites": 6}, "bonds_of_the_added_Ti": {"O": {"mean_number": 4.5, "mean_length_angstrom": 1.99}}, "formation_energy_in_r2scan_ev": {"mean": 3.16, "standard_deviation": 0.32, "sites": 6}}, {"charge": "−2", "sites_by_where_its_carriers_lie": {"on or beside the defect": 4, "some trapped elsewhere in the film": 2}, "sites_where_it_is_the_lowest_of_the_charges_tried_somewhere_in_the_gap": 0, "sites_by_unpaired_electrons": {"0": 4, "2": 2}, "sites_by_element_with_most_spin": {"Ti": 2}, "the_guests_spin_and_bonds_are_of": "the 4 of these sites with no carrier elsewhere", "bonds_of_the_added_Ti": {"O": {"mean_number": 4.0, "mean_length_angstrom": 1.91}, "Si": {"mean_number": 1.0, "mean_length_angstrom": 2.6}}, "formation_energy_in_r2scan_ev": {"mean": 7.75, "standard_deviation": 0.59, "sites": 6}}], "film": {"cells": 6, "atoms_in_a_cell": {"Na": 24, "O": 60, "Si": 24}, "atoms_of_all_its_cells_by_number_of_bonds_in_r2scan": {"Na": {"3": 5, "4": 32, "5": 51, "6": 34, "7": 17, "8": 4, "9": 1}, "O": {"2": 53, "3": 131, "4": 137, "5": 37, "6": 2}, "Si": {"4": 142, "5": 2}}, "density_in_r2scan_rvv10_g_per_cm3": 2.48, "static_dielectric_constant_in_r2scan": 5.89, "electronic_dielectric_constant_in_r2scan": 2.27, "gap_in_hse06_ev": 5.22, "gap_in_r2scan_ev": 4.13}, "notes_on_the_results": {"warnings": ["HSE06 often shares a hole between two O in silica, as at five of our six sites of Al there, where spin resonance finds it on one."]}, "run_times": ["a batch of r²SCAN relaxations in our DFT code, 127 runs (108 atoms): 14 to 993 s each on 16 vCPUs (AMD EPYC, Intel Xeon).", "a batch of r²SCAN single points in our DFT code, 6 runs (108 atoms): 8 to 14 s each on 16 vCPUs (AMD EPYC).", "a batch of HSE06 relaxations in our DFT code, 42 runs (108 atoms): 61 to 2,808 s each on 16 vCPUs (AMD EPYC, Intel Xeon).", "a batch of HSE06 single points in our DFT code, 12 runs (108 atoms): 26 to 702 s each on 16 vCPUs (AMD EPYC)."]}